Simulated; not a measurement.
{"formula": "K2FeF4", "space_group": "I4/mmm", "property": "lattice thermal conductivity", "of": {"temperature_K": 300}, "method": {"name": "the phonons' Boltzmann equation with three-phonon, four-phonon and isotope scattering but none by spins, and wave-like tunnelling between branches, on forces from r²SCAN+U", "program": "The DFT code, phono3py 4.13 and FourPhonon 1.3, with our own scripts for the force constants", "known_error": "In our tests near 300 K, some in PBEsol, crystals that were too anharmonic for this method or had imaginary modes came out at 0.3 to 4 times the measured value."}, "notes": ["The crystal is taken as perfectly ordered, and any mixing of its elements on one kind of site, as in a solid solution, would usually lower the conductivity, and greatly if their masses differ widely.", "An element's sites are numbered in the order in which the structure lists them.", "Wavevectors q are in the reciprocal axes of the conventional cell.", "The remaining notes are on the crystal's structure and ground state.", "In our tests on five chlorides and bromides, the gap in r²SCAN with a U was up to 1.5 eV too narrow. We have tested no fluoride, whose gap may be several eV too narrow.", "r²SCAN+U can choose the wrong magnetic order, or give one to a crystal that really has none."], "caution": "Some of these results are doubtful; see the notes after them.", "structure": {"cell": {"a": 4.175, "c": 12.849}, "sites": [["K", "4e", 0, 0, 0.3584], ["Fe", "2a", 0, 0, 0], ["F", "4c", 0, 0.5, 0], ["F", "4e", 0, 0, 0.1565]], "relaxed_in": "r²SCAN+U (U = 2.5 eV on Fe)", "starting_structure": "a calculated one from the Materials Cloud three-dimensional crystals database, as copied in the data set Massive Atomic Diversity"}, "values": {"conductivity_W_per_m_K": null}, "ground_state": {"method": "r²SCAN+U", "program": "dft", "energy_above_hull_meV_per_atom": 0, "magnetic_order": "antiferromagnetic"}, "notes_on_the_results": {"notes": ["The conductivity isn't settled, since at 300 K the calculated widths of its phonons are on average 29.4% of their frequencies, counting none as over 100%, and we trust this perturbation theory only up to 8%. Without four-phonon scattering, whose calculated rates are unsure once they are so high, the mean width would be 13.5%. The fitted force constants give no imaginary phonon.", "The solution itself came to 1.04 W/(m K), as a mean over directions. That and the figures below may be far off, and count as no values. In our tests, crystals that were too anharmonic mostly came out at 0.4 to 0.9 times their measured conductivities, but CuI at 4 times. The force constants were fitted to the forces in 50 randomly displaced supercells, with Born charges found by perturbation theory with PBEsol+U, on the crystal as relaxed in that, with a U of 3.5 eV on Fe.", "By direction, the solution came to 1.05 W/(m K) in the plane of a and b, and 1.04 along c.", "The forces are those of the antiferromagnetic state that was calculated, at 0 K. Its spins or orbitals then have less symmetry than the crystal, so the fit averages the force constants over their domains, and misses the harmonic forces by 4.3%. Heat that the spins carry is left out, and so is their scattering of phonons. That scattering would lower the lattice's part, above all where the spins are disordered. In our test at 300 K, MnF₂, MnO and MnTe, and NiO and Fe₂O₃ with a U, came out at 0.7 to 1.4 times their measured conductivities, but Cr₂O₃ at 3.4 times.", "The heat capacity is 2.36 MJ/(m³ K). In displacements as large as classical thermal motion's, the cubic forces are 26% of the harmonic ones. The strongest bonds set that figure, which says little of a loosely held atom. Over all the modes, most of which carry little heat, the phonons' widths are on average 29.4% of their frequencies, and would be 13.5% without four-phonon scattering. Four-phonon collisions make 41% of the scattering of those that carry the heat.", "Half of the heat is carried by phonons below 49 cm⁻¹, and nine tenths below 281, in a spectrum that reaches 503. Half is carried by free paths of over 3.2 nm, in modes that hold 0.86% of the heat capacity. Half is carried by phonons that are faster than 2.5 km/s, and half by those that live longer than 1.2 ps. These medians follow whichever modes still carry the heat, so more scattering can raise them.", "By frequency, in steps of 50 cm⁻¹ from zero, the shares of the heat are 50, 13, 7, 5, 8, 9, 1 and 3%, with 3% above 400. By branch, counted from the lowest at each wavevector, the first 6 carry 17, 22, 24, 1, 1 and 1%, and the other 15 together 36%.", "These are the 8 modes with the largest shares of the heat on this mesh of 1,690 wavevectors, each with its number of equivalent wavevectors, its frequency, speed and lifetime, and their joint share: branch 3 at q = (1/13, 0, 1/5), ×8, 40 cm⁻¹, 4.8 km/s, 6.3 ps, 6.2%; branch 3 at q = (1/13, 0, 0), ×4, 33 cm⁻¹, 5.2 km/s, 7.0 ps, 5.0%; branch 3 at q = (0, 0, 1/5), ×2, 28 cm⁻¹, 5.3 km/s, 13 ps, 3.8%; branch 1 at q = (1/13, 0, 0), ×4, 14 cm⁻¹, 2.3 km/s, 25 ps, 3.5%; branch 2 at q = (0, 0, 1/5), ×2, 12 cm⁻¹, 2.2 km/s, 65 ps, 3.3%; branch 1 at q = (0, 0, 1/5), ×2, 12 cm⁻¹, 2.2 km/s, 65 ps, 3.3%; branch 2 at q = (1/13, 1/13, 1/5), ×8, 32 cm⁻¹, 3.1 km/s, 6.5 ps, 2.5%; branch 3 at q = (1/13, 1/13, 1/5), ×8, 46 cm⁻¹, 4.3 km/s, 3.2 ps, 2.3%. The modes nearest Γ also stand for the longer waves that the mesh misses, so their shares, and those of the lowest frequencies, depend on the mesh. The four-phonon rates are sampled at random, so the lifetime and share of a mode that is scattered mostly that way can be far off.", "It would be 57% higher without four-phonon scattering, the same with one isotope of each element, and the same by relaxation times, which treat every collision as resisting the flow. Tunnelling between modes gives 37% of it, or 0.39 W/(m K), which is left out of the shares of the heat above. Our own correction for the longest sound waves, which phono3py's mesh samples poorly, gives 8% of the conductivity. In grains of 100 nm, whose walls scatter every phonon, it is 0.95 W/(m K), or 91% as much. That includes 0.39 W/(m K) of tunnelling, which was calculated again with the walls' scattering added to the modes' widths. Of the heat in those grains, tunnelling aside, half is carried below 63 cm⁻¹ and nine tenths below 292, and the lowest three branches carry 56%. With tunnelling, the conductivity within such a grain is 0.98 W/(m K) along a, 0.98 along b and 0.89 along c. Tunnelling isn't calculated again for the mean values without four-phonon scattering and with one isotope of each element, but is held at 0.39 W/(m K).", "By the fitted force constants, the lowest optical mode at Γ is 95 cm⁻¹, moving the atoms mostly perpendicular to c, with 49% of its kinetic energy on F (45% on F2) and 46% on K; and the lowest mode of the waves that double the cell, at q = (1/2, 1/2, 0), is 20 cm⁻¹, with 82% of its kinetic energy on F (53% on F2 and 28% on F1) and 18% on K. Under 40 cm⁻¹ the fit can be off by tens of cm⁻¹, and can hide a weak instability. A mode can be low because its atoms are heavy, so these shares needn't show which atom is held most loosely.", "At 300 K its phonons are strongly damped. Heat then also shifts their frequencies, which is left out, and can change the value by a third or more.", "A separate calculation of its harmonic spectrum, by frozen waves, found no imaginary mode at its own wavevectors."]}, "run_times": {"this_property": ["Drawing of randomly displaced supercells: 1 s on 4 vCPUs (AMD EPYC).", "r²SCAN+U single point, 52 runs (spin-polarised): from 26 s (56 atoms, 4 k-points) to 2.0 min (70 atoms, 6 k-points) on 16 vCPUs (AMD EPYC), summing to 43 min.", "r²SCAN+U single point, 2 runs (56 atoms, 2 k-points, spin-polarised): 51 to 56 s each on 4 vCPUs (AMD EPYC).", "PBEsol+U single point, 5 runs (14 atoms, spin-polarised): from 6 s (36 k-points, light settings) to 20 s (200 k-points) on 4 vCPUs (AMD EPYC), summing to 56 s.", "PBEsol+U search for the lowest filling of the orbitals, 2 runs (14 atoms, 3×3×3 k-mesh, spin-polarised, light settings): 4 to 18 s each on 4 vCPUs (AMD EPYC).", "PBEsol+U relaxation (14 atoms, 48 k-points, spin-polarised, 5 steps): 16 s on 4 vCPUs (AMD EPYC).", "PBEsol+U single point with band energies (14 atoms, 200 k-points, bands at 59 k-points, spin-polarised): 15 s on 16 vCPUs (Intel Xeon).", "PBEsol+U single point with band energies (14 atoms, 200 k-points, bands at 11 k-points, spin-polarised): 21 s on 4 vCPUs (AMD EPYC).", "PBEsol+U DFPT permittivity and Born charges with their ground state (14 atoms, 96 k-points, further k-points of its own for the field's response, spin-polarised): 44 s on 16 vCPUs (AMD EPYC).", "phono3py and FourPhonon, phonon Boltzmann transport with three-phonon scattering and randomly sampled four-phonon processes, after a fit of force constants to given forces (7 atoms, 1,690 three-phonon q-points): 4.8 min on 16 vCPUs (AMD EPYC).", "Together these used 13 vCPU-hours."]}}